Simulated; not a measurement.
{"formula": "V3Ir", "space_group": "Pm-3n", "property": "sound speeds, the Debye temperature, and rough estimates of the thermal conductivity", "method": {"name": "Christoffel's equation for sound, starting from the crystal as relaxed in OFR2", "program": "VASP 6.6.1", "run_in": "OFR2", "by_quantity": ["Debye temperature, longitudinal speed of sound, transverse speed of sound: OFR2, from the elastic constants"], "in_general": "The elastic constants, from strained cells in the ground state's own method, give the speeds and the Debye temperature. Cahill's model gives the conductivity of a glass, and Slack's formula a rough one for the crystal, with no scattering calculated and the anharmonicity guessed from Poisson's ratio. In our test on 51 measured crystals, with r²SCAN's elastic constants, Slack's was typically off by a factor of 2.6, either way. The ground state's own program gives the stresses. Our own scripts fit the elastic constants to them, and apply the published formulas."}, "structure": {"cell": {"a": 4.739}, "sites": [["V", "6c", 0.25, 0, 0.5], ["Ir", "2a", 0, 0, 0]], "relaxed_in": "OFR2", "starting_structure": "a measured one from the Crystallography Open Database"}, "values": {"longitudinal_sound_speed_of_a_polycrystal_in_km/s": 6.38, "shear_sound_speed_of_a_polycrystal_in_km/s": 3.52, "Debye_mean_of_the_sound_speeds_in_km/s": 3.9, "highest_sound_speed_in_any_direction_in_km/s": 6.77, "lowest_sound_speed_in_any_direction_in_km/s": 3.21, "acoustic_impedance_of_a_polycrystal_in_MRayl": 68.7, "Debye_temperature_from_the_elastic_constants_in_K": 491, "least_lattice_thermal_conductivity_at_300_K_by_Cahill's_model_in_W/(m_K)": 1.12, "lattice_thermal_conductivity_at_300_K_by_Slack's_formula_in_W/(m_K)": null}, "notes_on_the_results": {"notes": ["Sound, from the elastic constants by VASP's OFR2: in a polycrystal 6.38 km/s lengthwise and 3.52 in shear, from a bulk modulus of 260 GPa, a shear modulus of 133 GPa and a density of 10.77 g/cm³. Its acoustic impedance is 68.7 MRayl.", "The three waves' speeds in km/s are 6.77, 3.21 and 3.21 along a. Over all directions they range from 3.21 to 6.77.", "Debye temperature: 491 K, from a mean speed of 3.90 km/s, which is over the single crystal's directions and weights the slowest waves most.", "Cahill's model gives 1.12 W/(m K) at 300 K for the conductivity that its lattice would have as a glass, which is roughly the least that it could have.", "In OFR2 it is a metal, whose electrons carry and scatter heat, so Slack's estimate is left out."]}, "run_times": {"this_calculation": ["The learned potential PET-OMat, finite-difference Hessian to precondition DFT's relaxation, 2 runs (8 atoms): 10 s each on 4 vCPUs (AMD EPYC).", "VASP, OFR2 relaxation in a fixed cell for the elastic constants, 2 runs (8 atoms, 14×14×14 k-mesh, 3 steps): 10 to 16 min each on 32 vCPUs.", "Together these used 14 vCPU-hours."]}}